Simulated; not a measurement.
{"formula": "Sc3Mg2Al", "space_group": "P4/mmm", "property": "Bader charges", "method": {"name": "r²SCAN, with Bader's analysis of the density", "program": "our DFT code", "known_error": "In our tests on over 100 crystals, our DFT code's and VASP's mean charges of an element differed by 0.01 e in the median, and by about 0.3 e at most, in perchlorates, where our DFT code's match a calculation with all the electrons."}, "notes": ["Sites are numbered by element in the order of the structure's list, and are given only where an element's atoms differ by 0.05 e or more.", "A Bader charge is not an oxidation state: in a salt it's usually smaller, and in an alloy it also counts how the atoms share the space.", "Our own script averages the atoms' charges, and gives any maximum of the density on a bond between two like atoms of a non-metal or metalloid to those atoms.", "Electrons between the atoms, as in an electride, count as an atom's unless the density has a maximum there."], "caution": "The crystal's structure or ground state is in some doubt; see the notes after the results.", "structure": {"cell": {"a": 3.481, "c": 10.805}, "sites": [["Sc", "1a", 0, 0, 0], ["Sc", "2g", 0, 0, 0.3478], ["Mg", "2h", 0.5, 0.5, 0.1726], ["Al", "1d", 0.5, 0.5, 0.5]], "relaxed_in": "r²SCAN", "starting_structure": "a calculated one from the Alexandria database"}, "values": {"mean_charges_e": {"Sc": 1.07, "Mg": -0.56, "Al": -2.08}, "charges_of_unlike_sites_e": {"Sc1": 0.89, "Sc2": 1.16}, "mean_basin_volumes_Å3": {"Sc": 16.1, "Mg": 24.5, "Al": 33.6}}, "ground_state": {"method": "r²SCAN", "program": "our DFT code", "energy_above_hull_meV_per_atom": 19, "magnetic_order": "ferromagnetic", "kind_of_order_is_decided_in_this_method": false}, "notes_on_the_results": {"notes": ["The remaining notes are on the crystal's structure and ground state.", "The magnetic order is undecided, since the lowest states are too close to rank with confidence. DFT often gives a metal weak moments that the real one lacks, so this one's may not be real."]}, "run_times": {"this_property": ["Our DFT code, r²SCAN single point with Bader charges (6 atoms, 784 k-points, spin-polarised): 40 s on 4 vCPUs (AMD EPYC)."]}}